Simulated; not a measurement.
{"material": "Zn(0001) on Si₂N₂O(110) (sinoite structure)", "family": "metal films on covalent crystals", "design": {"metal": "Zn(0001)", "substrate": "Si2N2O(110)"}, "interface": "Zn(0001) on Si₂N₂O(110) (sinoite structure)", "metal_structure": "hcp", "model": "A clean film on a clean face, at 0 K. It is strained to a common cell with at least six of its atoms to a layer, and never to a smaller one or a multiple of that, even where the two lattices match, so it usually meets the face at many different sites. The work of adhesion is the work to part them, or twice the metal's surface energy if that is less. The contact angle follows from it by the Young–Dupré equation.", "method": "r²SCAN+rVV10 with PAW at 450 eV, in the DFT code. The learned potential PET-MAD searched for the face's reconstruction and the film's placing, and DFT relaxed the lowest that it found, with the ceramic's lower half held and the film's outer layers rigid. There is no dipole correction. Each material's crystal and surface energy, and an insulator's band edges, were calculated once beforehand, and aren't among this design's timed runs.", "check_against_measurements": {"summary": "This method failed its check. The work of adhesion was compared with published wetting, mostly read at second hand. Nearly all is of liquid drops, whose works were divided by 0.78, the median ratio of the liquids' measured tensions to the calculated surface energies. On 27 pairs, changes were 0.65 J/m² off, where 0.45 was allowed and predicting none gives 0.61, and the values were 0.7 J/m² too high on average, perhaps because the measured faces were oxidised. Changes of metal on one crystal were 0.44 off, against 0.70, and changes of crystal 0.92, against 0.36. The angle was not scored, and the height and the barrier are unchecked. Only six of the listed crystals were compared, and no film of Sb, Bi or a compound.", "properties": {}}, "work_of_adhesion_J_per_m2": 1.11, "work_to_part_J_per_m2": 1.11, "work_to_part_before_sides_relax_J_per_m2": 2.08, "work_to_part_by_PET_MAD_J_per_m2": 0.96, "given_back_as_sides_relax_J_per_m2": {"film": 0.33, "ceramic": 0.65}, "contact_angle_degrees": 23, "metal_surface_energy_J_per_m2": 0.58, "ceramic_surface_energy_mean_of_both_faces_J_per_m2": 2.17, "first_layer_above_highest_ceramic_atom_angstrom": 2.15, "first_layer_to_nearest_ceramic_atom": {"Zn–N": {"least_angstrom": 1.96, "mean_angstrom": 2.98, "film_atoms": 13, "film_atoms_near_the_least": 4, "near_means_within_angstrom": 0.35}, "Zn–Si": {"least_angstrom": 2.47, "mean_angstrom": 3.04, "film_atoms": 13, "film_atoms_near_the_least": 4, "near_means_within_angstrom": 0.35}, "Zn–O": {"least_angstrom": 2.77, "mean_angstrom": 3.39, "film_atoms": 13, "film_atoms_near_the_least": 1, "near_means_within_angstrom": 0.35}}, "in_the_top_angstrom_of_a_cell_of_the_bare_face": "1 N, 1 Si and 1 O", "area_angstrom2": 75.8, "film_principal_strains": [0.0292, -0.0457], "angle_as_laid_between_film_shortest_in_plane_bond_and_face_shortest_repeat_degrees": 8.7, "k_mesh": [4, 3, 1], "electron_barrier_with_HSE06_edges_eV": 4.01, "ceramic_HSE06_gap_on_its_mesh_eV": 6.68, "barrier_range_over_the_middle_atoms_eV": 0.35, "barrier_definition": "The bulk's HSE06 conduction edge, lined up on the electrostatic potential at the slab's middle atoms, less the slab's r²SCAN+rVV10 Fermi level. The range is the span of those atoms' line-ups. That span is between single sites of a thin, relaxed slab, and isn't the mean's error. In 173 test designs the innermost atoms alone moved the mean by at most about 0.25 eV.", "bulk_HSE06_and_r2SCAN_edges_seconds_on_16_CPUs": 11, "crystals": ["Si₂N₂O is indexed in Cmc21, with a = 8.867 Å, b = 5.481 Å, c = 4.845 Å, as DFT relaxed it. It started from the Crystallography Open Database's entry 2000185, which PET-MAD relaxed first."], "structure_relaxed_by_PET_MAD": {"cell_angstrom": [[4.845, 5.212, 0.0], [-9.69, 5.212, 0.0], [0.0, 0.0, 28.418]], "elements": ["N", "N", "N", "Si", "Si", "Si", "O", "O", "O", "N", "N", "N", "Si", "Si", "Si", "Si", "Si", "Si", "N", "N", "N", "O", "O", "O", "Si", "Si", "Si", "N", "N", "N", "N", "N", "N", "Si", "Si", "Si", "O", "O", "O", "N", "N", "N", "Si", "Si", "Si", "Si", "Si", "Si", "N", "N", "N", "O", "O", "O", "Si", "Si", "Si", "N", "N", "N", "Zn", "Zn", "Zn", "Zn", "Zn", "Zn", "Zn", "Zn", "Zn", "Zn", "Zn", "Zn", "Zn", "Zn", "Zn", "Zn", "Zn", "Zn", "Zn", "Zn", "Zn", "Zn", "Zn", "Zn", "Zn", "Zn", "Zn", "Zn", "Zn", "Zn", "Zn", "Zn", "Zn", "Zn", "Zn", "Zn", "Zn", "Zn", "Zn", "Zn", "Zn", "Zn", "Zn", "Zn", "Zn", "Zn", "Zn", "Zn", "Zn", "Zn", "Zn", "Zn"], "positions_angstrom": [[-4.111, 8.707, 5.5], [0.734, 3.495, 5.5], [-4.111, 3.495, 5.5], [-2.609, 9.068, 5.913], [2.236, 3.856, 5.913], [-2.609, 3.856, 5.913], [-2.027, 5.338, 6.029], [-6.872, 5.338, 6.029], [2.818, 5.338, 6.029], [-1.66, 7.904, 6.653], [-6.505, 7.904, 6.653], [-1.66, 2.692, 6.653], [-4.81, 2.925, 6.9], [-4.81, 8.137, 6.9], [0.035, 2.925, 6.9], [-2.415, 6.454, 7.186], [-7.26, 6.454, 7.186], [2.43, 6.454, 7.186], [-4.095, 6.64, 7.472], [0.75, 1.427, 7.472], [0.75, 6.64, 7.472], [-4.623, 9.217, 8.137], [0.222, 4.005, 8.137], [-4.623, 4.005, 8.137], [-0.002, 5.551, 8.589], [-4.847, 5.551, 8.589], [-0.002, 0.339, 8.589], [-1.678, 5.931, 8.65], [-6.523, 5.931, 8.65], [3.167, 5.931, 8.65], [-4.103, 5.729, 10.134], [-8.938, 5.74, 10.134], [0.748, 5.76, 10.13], [-2.434, 6.144, 10.19], [-7.264, 6.127, 10.199], [2.419, 6.155, 10.194], [-2.249, 7.697, 10.63], [-7.019, 7.662, 10.691], [-2.207, 2.487, 10.642], [-6.527, 5.043, 11.327], [3.178, 5.072, 11.329], [-1.675, 5.077, 11.32], [0.007, 5.276, 11.606], [-4.846, 5.248, 11.613], [-4.83, 10.487, 11.619], [-2.424, 8.773, 11.849], [2.432, 3.59, 11.833], [-2.414, 3.585, 11.84], [-4.098, 9.044, 12.221], [0.76, 3.829, 12.146], [-4.093, 3.817, 12.198], [-4.545, 6.415, 12.724], [0.364, 1.225, 12.726], [0.383, 6.4, 12.752], [-0.028, 7.912, 13.264], [-4.861, 7.91, 13.278], [-0.022, 2.745, 13.242], [-1.684, 8.187, 13.246], [-6.531, 8.28, 13.31], [-1.668, 3.029, 13.241], [0.553, 3.617, 15.592], [-0.908, 1.309, 15.921], [3.14, 4.355, 14.949], [-1.076, 5.666, 15.939], [-2.277, 3.451, 15.02], [1.346, 6.104, 15.213], [-3.578, 5.386, 15.892], [-4.75, 3.022, 15.782], [-4.921, 7.547, 15.863], [-6.161, 5.183, 15.565], [-2.526, 7.706, 14.935], [-7.561, 7.022, 14.649], [-8.741, 4.823, 15.589], [0.852, 5.009, 18.026], [-0.254, 2.656, 18.081], [3.369, 5.481, 18.334], [-0.644, 7.082, 18.222], [-1.809, 4.639, 18.287], [-2.858, 2.274, 17.541], [-3.281, 6.694, 18.188], [-4.435, 4.224, 18.224], [-4.781, 8.73, 18.227], [-5.903, 6.304, 18.218], [-7.098, 3.732, 17.443], [2.436, 3.049, 17.295], [-8.41, 5.878, 18.167], [0.932, 3.624, 20.548], [-0.186, 1.218, 20.548], [3.541, 4.025, 20.548], [-0.558, 5.629, 20.548], [-1.676, 3.223, 20.548], [2.05, 6.03, 20.548], [-3.167, 5.228, 20.548], [-4.285, 2.822, 20.548], [-4.658, 7.232, 20.548], [-5.776, 4.827, 20.548], [-2.049, 7.633, 20.548], [-7.267, 6.831, 20.548], [-8.385, 4.426, 20.548], [0.808, 5.094, 22.918], [-0.31, 2.688, 22.918], [3.417, 5.495, 22.918], [-0.683, 7.099, 22.918], [-1.801, 4.693, 22.918], [-2.919, 2.288, 22.918], [-3.291, 6.698, 22.918], [-4.41, 4.292, 22.918], [-4.782, 8.702, 22.918], [-5.9, 6.297, 22.918], [-7.018, 3.891, 22.918], [2.299, 3.089, 22.918], [-8.509, 5.896, 22.918]]}, "structure_relaxed_by_DFT": {"cell_angstrom": [[4.845, 5.212, 0.0], [-9.69, 5.212, 0.0], [0.0, 0.0, 28.418]], "elements": ["N", "N", "N", "Si", "Si", "Si", "O", "O", "O", "N", "N", "N", "Si", "Si", "Si", "Si", "Si", "Si", "N", "N", "N", "O", "O", "O", "Si", "Si", "Si", "N", "N", "N", "N", "N", "N", "Si", "Si", "Si", "O", "O", "O", "N", "N", "N", "Si", "Si", "Si", "Si", "Si", "Si", "N", "N", "N", "O", "O", "O", "Si", "Si", "Si", "N", "N", "N", "Zn", "Zn", "Zn", "Zn", "Zn", "Zn", "Zn", "Zn", "Zn", "Zn", "Zn", "Zn", "Zn", "Zn", "Zn", "Zn", "Zn", "Zn", "Zn", "Zn", "Zn", "Zn", "Zn", "Zn", "Zn", "Zn", "Zn", "Zn", "Zn", "Zn", "Zn", "Zn", "Zn", "Zn", "Zn", "Zn", "Zn", "Zn", "Zn", "Zn", "Zn", "Zn", "Zn", "Zn", "Zn", "Zn", "Zn", "Zn", "Zn", "Zn", "Zn", "Zn"], "positions_angstrom": [[-4.111, 8.707, 5.5], [0.734, 3.495, 5.5], [-4.111, 3.495, 5.5], [-2.609, 9.068, 5.913], [2.236, 3.856, 5.913], [-2.609, 3.856, 5.913], [-2.027, 5.338, 6.029], [-6.872, 5.338, 6.029], [2.818, 5.338, 6.029], [-1.66, 7.904, 6.653], [-6.505, 7.904, 6.653], [-1.66, 2.692, 6.653], [-4.81, 2.925, 6.9], [-4.81, 8.137, 6.9], [0.035, 2.925, 6.9], [-2.415, 6.454, 7.186], [-7.26, 6.454, 7.186], [2.43, 6.454, 7.186], [-4.095, 6.64, 7.472], [0.75, 1.427, 7.472], [0.75, 6.64, 7.472], [-4.623, 9.217, 8.137], [0.222, 4.005, 8.137], [-4.623, 4.005, 8.137], [-0.002, 5.551, 8.589], [-4.847, 5.551, 8.589], [-0.002, 0.339, 8.589], [-1.678, 5.931, 8.65], [-6.523, 5.931, 8.65], [3.167, 5.931, 8.65], [-4.102, 5.726, 10.129], [-8.936, 5.745, 10.13], [0.748, 5.764, 10.128], [-2.436, 6.154, 10.187], [-7.263, 6.143, 10.195], [2.42, 6.171, 10.193], [-2.263, 7.72, 10.579], [-7.012, 7.684, 10.654], [-2.199, 2.506, 10.621], [-6.526, 5.059, 11.325], [3.18, 5.087, 11.327], [-1.678, 5.091, 11.324], [0.01, 5.283, 11.608], [-4.839, 5.242, 11.606], [-4.825, 10.49, 11.613], [-2.43, 8.776, 11.817], [2.436, 3.595, 11.812], [-2.414, 3.589, 11.836], [-4.101, 9.04, 12.201], [0.764, 3.823, 12.122], [-4.093, 3.807, 12.183], [-4.499, 6.405, 12.704], [0.402, 1.22, 12.715], [0.392, 6.394, 12.745], [-0.041, 7.896, 13.24], [-4.867, 7.891, 13.235], [-0.018, 2.732, 13.202], [-1.695, 8.164, 13.196], [-6.535, 8.24, 13.27], [-1.66, 3.014, 13.224], [0.673, 3.634, 15.479], [-0.478, 1.238, 15.754], [3.336, 4.237, 14.981], [-0.823, 5.658, 15.696], [-2.035, 3.299, 15.125], [1.754, 6.012, 15.57], [-3.367, 5.32, 15.703], [-4.52, 2.904, 15.669], [-4.796, 7.393, 15.751], [-5.982, 5.047, 15.567], [-2.337, 7.632, 14.966], [-7.419, 6.94, 14.698], [-8.521, 4.617, 15.521], [0.749, 5.073, 17.984], [-0.36, 2.734, 17.871], [3.312, 5.505, 18.06], [-0.771, 7.112, 17.952], [-1.892, 4.709, 17.979], [-2.972, 2.318, 17.766], [-3.375, 6.746, 17.956], [-4.521, 4.318, 17.96], [-4.86, 8.776, 17.966], [-6.012, 6.34, 18.024], [-7.119, 3.887, 17.651], [2.356, 3.11, 17.306], [-8.561, 5.962, 17.963], [0.842, 3.65, 20.262], [-0.276, 1.244, 20.262], [3.451, 4.051, 20.262], [-0.649, 5.654, 20.262], [-1.767, 3.249, 20.262], [1.96, 6.055, 20.262], [-3.258, 5.254, 20.262], [-4.376, 2.848, 20.262], [-4.748, 7.258, 20.262], [-5.867, 4.853, 20.262], [-2.14, 7.659, 20.262], [-7.357, 6.857, 20.262], [-8.475, 4.452, 20.262], [0.718, 5.12, 22.632], [-0.4, 2.714, 22.632], [3.326, 5.521, 22.632], [-0.773, 7.124, 22.632], [-1.891, 4.719, 22.632], [-3.009, 2.313, 22.632], [-3.382, 6.724, 22.632], [-4.5, 4.318, 22.632], [-4.873, 8.728, 22.632], [-5.991, 6.323, 22.632], [-7.109, 3.917, 22.632], [2.208, 3.115, 22.632], [-8.6, 5.922, 22.632]]}, "run_times": ["search of a film's placings with PET-MAD (112 atoms): 208 s on 16 vCPUs (AMD EPYC).", "r²SCAN+rVV10 relaxation of a slab, 5 runs (52 to 112 atoms): 47 to 408 s each on 16 vCPUs (AMD EPYC, Intel Xeon).", "r²SCAN+rVV10 levels of a slab (112 atoms): 92 s on 16 vCPUs (Intel Xeon)."]}